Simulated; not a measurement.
{"material": "amorphous Sc₀.₉Al₀.₁O₁.₅ on monolayer WSe₂", "family": "amorphous insulators on monolayer channels", "design": {"channel": "WSe2", "host": "Sc", "guest": "Al", "share": 0.1, "nitrogen": 0}, "what": "one cell of amorphous Sc₀.₉Al₀.₁O₁.₅", "formula": "Al4Sc38O63", "method": "Quenched from the melt with the learned potential PET-MAD, which also gave the vibrations, and relaxed with its cell in r²SCAN (our DFT code). The gap with vibrations is from one snapshot, so its difference from the gap at rest is noisy. A gap is at Γ. It passes over one filled level for every 20 anions, and up to as many empty ones that are spread over fewer than ten atoms. Our DFT code is version 0.2.0, and VASP is version 6.6.1, in our patched build r10. PET-MAD gives forces in two ways, as the gradient of its energy and by a quicker direct prediction, which needn't agree with it. This cell was quenched with the gradient, and the glasses in the method's own check against measurements with the direct forces. The optical permittivity is from r²SCAN in VASP.", "check_against_measurements": {"summary": "This method failed its check, against 20 barriers for holes by photoemission on MoS₂ and WS₂ of one or more layers. A change of insulator was 1.31 eV off (root mean square), where 0.5 was allowed and predicting no change gives 1.28. The values were 1.0 eV off, and the worst, one each of TiO₂ and ZnO, 2.5 eV. Three changes of channel on silica were 0.95 eV off, against 0.57. Six conduction edges by internal photoemission were from 0.4 eV too low to 1.4 eV too high. These figures are from before hydrogen was tethered to the anions in the melt. The channel's gap, which the barrier for electrons subtracts, is unchecked, as are the density, the permittivity and the bonds.", "properties": {}}, "caveats": ["By our own rule, a cell is partly crystallised if its cations' strongest Bragg peak is over half a perfect crystal's. Glassy ones have 0.15 to 0.4 of it, and some lie between.", "The hybrid's gaps of these glasses can miss those of real films by about 2 eV either way. Silica's is 9.9 eV against a measured 8.9 (Afanas'ev and Stesmans, 2000)."], "quench_ps": 14.1, "partly_crystallised": false, "density_g_cm3": 3.6, "optical_permittivity_zz": 3.974, "gap_ev": {"r2scan": 4.47, "hse06": 5.663, "dielectric_dependent_pbe0": 6.438, "dielectric_dependent_pbe0_with_vibrations": 5.844}, "cations": {"Al": {"anions_around": 4.0, "median_bond_angstrom": 1.771}, "Sc": {"anions_around": 5.763, "median_bond_angstrom": 2.101}}, "largest_force_left_ev_angstrom": 0.041, "structure_from_learned_potential": {"lattice_angstrom": [[10.948, 0.0, 0.0], [0.0, 10.948, 0.0], [0.0, 0.0, 10.948]], "sites_fractional": [["O", 0.5766, 0.1947, 0.7388], ["Sc", 0.7144, 0.0311, 0.3348], ["O", 0.7866, 0.8816, 0.2574], ["O", 0.6732, 0.394, 0.3116], ["O", 0.9176, 0.3855, 0.3783], ["O", 0.5874, 0.3288, 0.0716], ["Sc", 0.4719, 0.006, 0.4693], ["Sc", 0.3145, 0.4672, 0.5187], ["Sc", 0.4188, 0.5631, 0.769], ["Sc", 0.9019, 0.7455, 0.2982], ["Sc", 0.0467, 0.2828, 0.6095], ["Sc", 0.6264, 0.5538, 0.4127], ["Sc", 0.761, 0.3021, 0.4553], ["O", 0.1143, 0.3588, 0.7874], ["O", 0.3901, 0.1609, 0.2083], ["O", 0.6874, 0.1217, 0.9397], ["Sc", 0.2197, 0.8818, 0.266], ["O", 0.5814, 0.6572, 0.723], ["O", 0.0702, 0.7937, 0.9558], ["Sc", 0.0668, 0.1895, 0.8763], ["O", 0.8347, 0.8827, 0.9472], ["O", 0.9997, 0.572, 0.9341], ["Sc", 0.5096, 0.0261, 0.1252], ["Al", 0.2305, 0.4136, 0.2108], ["O", 0.2571, 0.7169, 0.1561], ["O", 0.8221, 0.0494, 0.747], ["O", 0.2945, 0.7658, 0.4001], ["O", 0.8167, 0.7547, 0.6755], ["O", 0.3926, 0.4235, 0.1979], ["Sc", 0.0921, 0.6529, 0.0869], ["Sc", 0.7694, 0.2146, 0.0735], ["Sc", 0.3555, 0.6265, 0.2946], ["O", 0.573, 0.8546, 0.0625], ["Sc", 0.4417, 0.9907, 0.7841], ["O", 0.8511, 0.1378, 0.3951], ["O", 0.1826, 0.4906, 0.0818], ["O", 0.1197, 0.4544, 0.5631], ["O", 0.2043, 0.2497, 0.9861], ["Sc", 0.3987, 0.7776, 0.0491], ["O", 0.4152, 0.4103, 0.9143], ["Sc", 0.5266, 0.2551, 0.9079], ["O", 0.5842, 0.1848, 0.4449], ["Sc", 0.4738, 0.2503, 0.595], ["Sc", 0.4997, 0.4905, 0.0645], ["O", 0.3403, 0.9367, 0.1325], ["Sc", 0.2503, 0.0973, 0.0703], ["O", 0.3249, 0.6333, 0.6211], ["Al", 0.9575, 0.7748, 0.5946], ["O", 0.3582, 0.8511, 0.8774], ["O", 0.6942, 0.3946, 0.8296], ["Al", 0.331, 0.7794, 0.5579], ["O", 0.2377, 0.5934, 0.8394], ["O", 0.7482, 0.6338, 0.2595], ["Sc", 0.0783, 0.533, 0.7346], ["O", 0.9996, 0.9251, 0.5507], ["O", 0.103, 0.172, 0.4672], ["O", 0.543, 0.9446, 0.3053], ["O", 0.4518, 0.5399, 0.4233], ["O", 0.6454, 0.1396, 0.1983], ["O", 0.0463, 0.7192, 0.7177], ["Sc", 0.1987, 0.78, 0.817], ["O", 0.4091, 0.4076, 0.6648], ["O", 0.3805, 0.093, 0.6307], ["O", 0.9024, 0.494, 0.7266], ["O", 0.7067, 0.9696, 0.5185], ["O", 0.6141, 0.9062, 0.7993], ["Sc", 0.8314, 0.4741, 0.2343], ["Sc", 0.5232, 0.2809, 0.2618], ["Sc", 0.1725, 0.0241, 0.579], ["Sc", 0.6481, 0.8112, 0.6036], ["O", 0.145, 0.2878, 0.2491], ["O", 0.9669, 0.6827, 0.4625], ["Sc", 0.8655, 0.0492, 0.5722], ["Sc", 0.2591, 0.1744, 0.3494], ["O", 0.2924, 0.0038, 0.4195], ["Sc", 0.8643, 0.4482, 0.9166], ["O", 0.1054, 0.0349, 0.97], ["Sc", 0.623, 0.7409, 0.8963], ["O", 0.8399, 0.3848, 0.0871], ["O", 0.8617, 0.2446, 0.6092], ["O", 0.1409, 0.0522, 0.2287], ["Sc", 0.9141, 0.7283, 0.8612], ["Sc", 0.7631, 0.2283, 0.7695], ["O", 0.6369, 0.7318, 0.4413], ["Sc", 0.6274, 0.7822, 0.2468], ["O", 0.6911, 0.4499, 0.5507], ["O", 0.4676, 0.8655, 0.5851], ["O", 0.8969, 0.2588, 0.8964], ["O", 0.3595, 0.295, 0.4426], ["O", 0.5005, 0.6547, 0.1863], ["O", 0.2141, 0.5109, 0.3421], ["Sc", 0.0026, 0.1737, 0.2855], ["O", 0.2345, 0.8695, 0.6546], ["O", 0.9065, 0.11, 0.1393], ["O", 0.0392, 0.8237, 0.2005], ["Sc", 0.0421, 0.5212, 0.4067], ["Sc", 0.2311, 0.4161, 0.9252], ["Al", 0.7398, 0.986, 0.8662], ["O", 0.4817, 0.6378, 0.9452], ["O", 0.9851, 0.5857, 0.2321], ["O", 0.0906, 0.1302, 0.7031], ["Sc", 0.9822, 0.9453, 0.0653], ["O", 0.4293, 0.0972, 0.9479], ["O", 0.762, 0.6254, 0.9029], ["Sc", 0.7258, 0.5351, 0.7106]]}, "structure_after_r2scan": {"lattice_angstrom": [[10.903, 0.103, 0.132], [0.103, 11.032, -0.219], [0.132, -0.219, 10.837]], "sites_fractional": [["O", 0.5717, 0.2134, 0.7407], ["Sc", 0.7158, 0.031, 0.3285], ["O", 0.7891, 0.8777, 0.2502], ["O", 0.6723, 0.3913, 0.3078], ["O", 0.9193, 0.3759, 0.3709], ["O", 0.5843, 0.3177, 0.0712], ["Sc", 0.4729, 0.0055, 0.4714], ["Sc", 0.3114, 0.469, 0.5184], ["Sc", 0.4205, 0.5658, 0.7726], ["Sc", 0.9033, 0.7427, 0.3009], ["Sc", 0.0373, 0.2892, 0.6186], ["Sc", 0.624, 0.5571, 0.4096], ["Sc", 0.7579, 0.3031, 0.4534], ["O", 0.1091, 0.3609, 0.7953], ["O", 0.3885, 0.1589, 0.2048], ["O", 0.6808, 0.1239, 0.9346], ["Sc", 0.2162, 0.8825, 0.269], ["O", 0.5818, 0.6601, 0.7172], ["O", 0.073, 0.7953, 0.9604], ["Sc", 0.0659, 0.1886, 0.8815], ["O", 0.8387, 0.8954, 0.9445], ["O", 0.9983, 0.5779, 0.9325], ["Sc", 0.5082, 0.0174, 0.1275], ["Al", 0.2339, 0.4125, 0.2118], ["O", 0.2576, 0.7133, 0.1601], ["O", 0.8182, 0.0504, 0.7394], ["O", 0.2917, 0.7705, 0.408], ["O", 0.8209, 0.7609, 0.6766], ["O", 0.3953, 0.4248, 0.1996], ["Sc", 0.0944, 0.6508, 0.0856], ["Sc", 0.7653, 0.2189, 0.069], ["Sc", 0.3534, 0.6273, 0.2982], ["O", 0.5735, 0.8467, 0.0622], ["Sc", 0.4265, 0.9683, 0.7743], ["O", 0.8501, 0.1357, 0.3927], ["O", 0.1815, 0.4854, 0.0851], ["O", 0.1209, 0.4508, 0.5635], ["O", 0.2129, 0.2443, 0.9826], ["Sc", 0.4005, 0.7672, 0.0534], ["O", 0.4194, 0.4039, 0.9165], ["Sc", 0.5103, 0.2355, 0.9156], ["O", 0.5847, 0.1857, 0.4463], ["Sc", 0.4679, 0.252, 0.5975], ["Sc", 0.5071, 0.4839, 0.0632], ["O", 0.3389, 0.9307, 0.1345], ["Sc", 0.2513, 0.0919, 0.067], ["O", 0.3133, 0.6436, 0.6353], ["Al", 0.9634, 0.7766, 0.5961], ["O", 0.3695, 0.8278, 0.8763], ["O", 0.7072, 0.4077, 0.8217], ["Al", 0.3316, 0.7817, 0.5649], ["O", 0.2388, 0.5907, 0.8535], ["O", 0.7502, 0.6313, 0.2599], ["Sc", 0.0857, 0.5353, 0.7387], ["O", 0.0067, 0.9225, 0.5487], ["O", 0.0987, 0.1743, 0.47], ["O", 0.544, 0.9443, 0.3036], ["O", 0.4485, 0.5485, 0.4302], ["O", 0.643, 0.134, 0.1946], ["O", 0.0523, 0.7212, 0.7168], ["Sc", 0.2028, 0.7747, 0.8191], ["O", 0.3992, 0.4128, 0.6658], ["O", 0.3802, 0.0961, 0.6306], ["O", 0.9134, 0.4921, 0.7157], ["O", 0.7085, 0.9692, 0.513], ["O", 0.6122, 0.9077, 0.7959], ["Sc", 0.8339, 0.4722, 0.2336], ["Sc", 0.5203, 0.2786, 0.2634], ["Sc", 0.1721, 0.0277, 0.5793], ["Sc", 0.6532, 0.8156, 0.6032], ["O", 0.1492, 0.2898, 0.2519], ["O", 0.9659, 0.6793, 0.464], ["Sc", 0.8674, 0.0504, 0.565], ["Sc", 0.257, 0.1751, 0.3506], ["O", 0.2929, 0.0069, 0.4185], ["Sc", 0.868, 0.4497, 0.9093], ["O", 0.1062, 0.034, 0.9683], ["Sc", 0.619, 0.7431, 0.8907], ["O", 0.8251, 0.3938, 0.0783], ["O", 0.8545, 0.2458, 0.608], ["O", 0.1371, 0.0521, 0.2286], ["Sc", 0.9159, 0.7361, 0.8633], ["Sc", 0.7557, 0.2306, 0.7699], ["O", 0.6357, 0.7354, 0.4388], ["Sc", 0.6301, 0.7791, 0.2448], ["O", 0.6974, 0.4602, 0.5431], ["O", 0.468, 0.8681, 0.5897], ["O", 0.8928, 0.2571, 0.8953], ["O", 0.3616, 0.2979, 0.4381], ["O", 0.5022, 0.6518, 0.1899], ["O", 0.2139, 0.5134, 0.3457], ["Sc", 0.0012, 0.1821, 0.2881], ["O", 0.2457, 0.8858, 0.6719], ["O", 0.9061, 0.1194, 0.1382], ["O", 0.0392, 0.8224, 0.2042], ["Sc", 0.0399, 0.5152, 0.4082], ["Sc", 0.2354, 0.4106, 0.9251], ["Al", 0.7389, 0.9876, 0.8599], ["O", 0.4908, 0.6274, 0.9465], ["O", 0.9874, 0.5821, 0.2334], ["O", 0.0848, 0.1355, 0.704], ["Sc", 0.9837, 0.948, 0.0707], ["O", 0.4212, 0.0778, 0.9451], ["O", 0.7653, 0.6356, 0.8949], ["Sc", 0.7357, 0.5421, 0.7061]]}, "run_times": ["r²SCAN and HSE06 on the channel in our DFT code, 2 runs (3 to 12 atoms): 24 to 45 s each on 16 vCPUs (AMD EPYC, Intel Xeon).", "melt and quench of the film with PET-MAD, 16 runs (137 atoms): 1,445 to 3,512 s each on 4 vCPUs (AMD EPYC).", "relaxation of the sheet on the film with PET-MAD and D3, 16 runs (173 atoms): 386 to 1,202 s each on 4 vCPUs (AMD EPYC).", "r²SCAN+rVV10 relaxation of the stack in our DFT code, 16 runs (173 atoms): 85 to 208 s each on 16 vCPUs (AMD EPYC, Intel Xeon).", "melt, quench and vibrations of the glass with PET-MAD, on its energy's gradient, 6 runs (105 atoms): 2,249 to 2,988 s each on 4 vCPUs (Intel Xeon).", "r²SCAN relaxation of the glass in our DFT code, 6 runs (105 atoms): 82 to 464 s each on 16 vCPUs (AMD EPYC, Intel Xeon).", "levels of the glass in our DFT code, once with HSE06 and twice with dielectric-dependent PBE0, 6 runs (105 atoms): 220 to 344 s each on 16 vCPUs (AMD EPYC)."]}